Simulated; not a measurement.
{"series": "Ions by the loss of X from IrCl2X, in the gas", "what_changes": "the ligand X", "about": "These values are gathered from the members' own records, and the series may have further members that aren't given here. A pair of members is compared in the methods that have both. The methods disagree on it if two put it in opposite orders, each by more than any stated margin, and it's otherwise too close to tell if one is within that margin. Signs are counted likewise. A percentage is null where the mean size is within the margin. Agreement between methods doesn't show that they're right.", "quantities": [{"quantity": "the threshold at 0 K of dissociative attachment, with the electron on what is lost, in eV", "methods_and_checks": ["A threshold is the least energy that an electron has to bring for the parts at rest, with no barrier or resonance calculated, and a negative one means that the step gives out energy. Single points in PySCF, in a triple-zeta basis with diffuse functions (quadruple zeta for CCSD(T)), on ωB97X-D3(BJ) structures, with a shared spin–orbit shift and, unless the value is vertical, zero-point energy. A member may never have been made. Each ion has the lowest form that any start reached. Other isomers weren't searched for, and may lie lower. Thresholds of attachment aren't checked against measurements."], "members": [{"member": "e⁻ + IrHCl2 → IrCl2 + H⁻ (X = H)", "ωB97M-V": 1.85, "PBE0-D3(BJ)": 2.11, "r²SCAN-D4": 2.16, "B2GP-PLYP-D3(BJ)": 2.18, "CCSD(T)": 2.02}, {"member": "e⁻ + IrMeCl2 → IrCl2 + CH3⁻ (X = Me)", "ωB97M-V": 2.19, "PBE0-D3(BJ)": 2.45, "r²SCAN-D4": 2.49, "B2GP-PLYP-D3(BJ)": 2.43, "CCSD(T)": 2.3}, {"member": "e⁻ + IrFCl2 → IrCl2 + F⁻ (X = F)", "ωB97M-V": -0.21, "PBE0-D3(BJ)": -0.01, "r²SCAN-D4": 0.17, "B2GP-PLYP-D3(BJ)": -0.17, "CCSD(T)": -0.19}, {"member": "e⁻ + IrCl3 → IrCl2 + Cl⁻ (X = Cl)", "ωB97M-V": -1.25, "PBE0-D3(BJ)": -0.95, "r²SCAN-D4": -0.84, "B2GP-PLYP-D3(BJ)": -1.02, "CCSD(T)": -1.13}, {"member": "e⁻ + IrCl2Br → IrCl2 + Br⁻ (X = Br)", "ωB97M-V": -1.42, "PBE0-D3(BJ)": -1.13, "r²SCAN-D4": -1.04, "B2GP-PLYP-D3(BJ)": -1.13, "CCSD(T)": -1.29}, {"member": "e⁻ + IrCl2(NH2) → IrCl2 + NH2⁻ (X = NH2, amido)", "ωB97M-V": 1.86, "PBE0-D3(BJ)": 2.16, "r²SCAN-D4": 2.15, "B2GP-PLYP-D3(BJ)": 2.21, "CCSD(T)": 2.0}, {"member": "e⁻ + IrCl2(OH) → IrCl2 + OH⁻ (X = OH, hydroxo)", "note": "The triplet of IrCl2(OH) lies too close to its singlet to be sure of its spin.", "ωB97M-V": 0.77, "PBE0-D3(BJ)": 1.0, "r²SCAN-D4": 1.08, "B2GP-PLYP-D3(BJ)": 0.95, "CCSD(T)": 0.83}], "agreement": {"margin": 0.05, "all methods": {"on_each_member's_sign": {"agree": 6, "disagree": 1}, "on_each_pair's_order": {"agree": 20, "disagree": 0, "too_close_to_tell": 1}}, "PBE0-D3(BJ) against ωB97M-V": {"on_each_member's_sign": {"agree": 6, "disagree": 0, "too_close_to_tell": 1}, "on_each_pair's_order": {"agree": 20, "disagree": 0, "too_close_to_tell": 1}, "mean_difference": 0.263, "mean_absolute_difference_as_percent_of_the_mean_size": 19.3, "mean_absolute_difference_in_changes_between_members_as_percent_of_their_mean_size": 2.5}, "r²SCAN-D4 against ωB97M-V": {"on_each_member's_sign": {"agree": 6, "disagree": 1}, "on_each_pair's_order": {"agree": 20, "disagree": 0, "too_close_to_tell": 1}, "mean_difference": 0.34, "mean_absolute_difference_as_percent_of_the_mean_size": 24.9, "mean_absolute_difference_in_changes_between_members_as_percent_of_their_mean_size": 3.1}, "B2GP-PLYP-D3(BJ) against ωB97M-V": {"on_each_member's_sign": {"agree": 7, "disagree": 0}, "on_each_pair's_order": {"agree": 20, "disagree": 0, "too_close_to_tell": 1}, "mean_difference": 0.237, "mean_absolute_difference_as_percent_of_the_mean_size": 17.4, "mean_absolute_difference_in_changes_between_members_as_percent_of_their_mean_size": 6.8}, "CCSD(T) against ωB97M-V": {"on_each_member's_sign": {"agree": 7, "disagree": 0}, "on_each_pair's_order": {"agree": 20, "disagree": 0, "too_close_to_tell": 1}, "mean_difference": 0.107, "mean_absolute_difference_as_percent_of_the_mean_size": 7.9, "mean_absolute_difference_in_changes_between_members_as_percent_of_their_mean_size": 3.3}}}, {"quantity": "the threshold at 0 K of dissociative ionisation, in eV", "methods_and_checks": ["A threshold is the least energy that an electron has to bring for the parts at rest, with no barrier or resonance calculated, and a negative one means that the step gives out energy. Single points in PySCF, in a triple-zeta basis with diffuse functions (quadruple zeta for CCSD(T)), on ωB97X-D3(BJ) structures, with a shared spin–orbit shift and, unless the value is vertical, zero-point energy. A member may never have been made. Each ion has the lowest form that any start reached. Other isomers weren't searched for, and may lie lower. The check that follows covers only the members that are marked as within it. On 16 measured thresholds of dissociative ionisation (of halomethanes, three hydrides and three carbonyls), ωB97M-V is off by a mean of 0.25 eV (2.1%), which passes the limit of 3% that was set beforehand, as do its trends."], "members": [{"member": "e⁻ + IrHCl2 → IrCl2⁺ + H + 2 e⁻ (X = H)", "ωB97M-V": 12.69, "PBE0-D3(BJ)": 12.47, "r²SCAN-D4": 12.55, "B2GP-PLYP-D3(BJ)": 12.57, "CCSD(T)": 12.72}, {"member": "e⁻ + IrMeCl2 → IrCl2⁺ + CH3 + 2 e⁻ (X = Me)", "ωB97M-V": 12.32, "PBE0-D3(BJ)": 12.15, "r²SCAN-D4": 12.08, "B2GP-PLYP-D3(BJ)": 12.27, "CCSD(T)": 12.33}, {"member": "e⁻ + IrFCl2 → IrCl2⁺ + F + 2 e⁻ (X = F)", "ωB97M-V": 13.2, "PBE0-D3(BJ)": 12.98, "r²SCAN-D4": 13.18, "B2GP-PLYP-D3(BJ)": 13.07, "CCSD(T)": 13.13}, {"member": "e⁻ + IrCl3 → IrCl2⁺ + Cl + 2 e⁻ (X = Cl)", "ωB97M-V": 12.41, "PBE0-D3(BJ)": 12.34, "r²SCAN-D4": 12.45, "B2GP-PLYP-D3(BJ)": 12.38, "CCSD(T)": 12.37}, {"member": "e⁻ + IrCl2Br → IrCl2⁺ + Br + 2 e⁻ (X = Br)", "ωB97M-V": 11.88, "PBE0-D3(BJ)": 11.9, "r²SCAN-D4": 12.01, "B2GP-PLYP-D3(BJ)": 11.99, "CCSD(T)": 11.94}, {"member": "e⁻ + IrCl2(NH2) → IrCl2⁺ + NH2 + 2 e⁻ (X = NH2, amido)", "ωB97M-V": 12.61, "PBE0-D3(BJ)": 12.47, "r²SCAN-D4": 12.4, "B2GP-PLYP-D3(BJ)": 12.74, "CCSD(T)": 12.7}, {"member": "e⁻ + IrCl2(OH) → IrCl2⁺ + OH + 2 e⁻ (X = OH, hydroxo)", "note": "The triplet of IrCl2(OH) lies too close to its singlet to be sure of its spin.", "ωB97M-V": 12.55, "PBE0-D3(BJ)": 12.35, "r²SCAN-D4": 12.4, "B2GP-PLYP-D3(BJ)": 12.58, "CCSD(T)": 12.58}], "agreement": {"margin": 0.05, "all methods": {"on_each_member's_sign": {"agree": 7, "disagree": 0}, "on_each_pair's_order": {"agree": 15, "disagree": 1, "too_close_to_tell": 5}}, "PBE0-D3(BJ) against ωB97M-V": {"on_each_member's_sign": {"agree": 7, "disagree": 0}, "on_each_pair's_order": {"agree": 19, "disagree": 0, "too_close_to_tell": 2}, "mean_difference": -0.143, "mean_absolute_difference_as_percent_of_the_mean_size": 1.2, "mean_absolute_difference_in_changes_between_members_as_percent_of_their_mean_size": 22.0}, "r²SCAN-D4 against ωB97M-V": {"on_each_member's_sign": {"agree": 7, "disagree": 0}, "on_each_pair's_order": {"agree": 18, "disagree": 0, "too_close_to_tell": 3}, "mean_difference": -0.0843, "mean_absolute_difference_as_percent_of_the_mean_size": 1.1, "mean_absolute_difference_in_changes_between_members_as_percent_of_their_mean_size": 35.5}, "B2GP-PLYP-D3(BJ) against ωB97M-V": {"on_each_member's_sign": {"agree": 7, "disagree": 0}, "on_each_pair's_order": {"agree": 19, "disagree": 1, "too_close_to_tell": 1}, "mean_difference": -0.00857, "mean_absolute_difference_as_percent_of_the_mean_size": 0.7, "mean_absolute_difference_in_changes_between_members_as_percent_of_their_mean_size": 26.9}, "CCSD(T) against ωB97M-V": {"on_each_member's_sign": {"agree": 7, "disagree": 0}, "on_each_pair's_order": {"agree": 19, "disagree": 0, "too_close_to_tell": 2}, "mean_difference": 0.0157, "mean_absolute_difference_as_percent_of_the_mean_size": 0.4, "mean_absolute_difference_in_changes_between_members_as_percent_of_their_mean_size": 14.3}}}, {"quantity": "the threshold at 0 K of dissociative attachment, with the electron on what remains, in eV", "methods_and_checks": ["A threshold is the least energy that an electron has to bring for the parts at rest, with no barrier or resonance calculated, and a negative one means that the step gives out energy. Single points in PySCF, in a triple-zeta basis with diffuse functions (quadruple zeta for CCSD(T)), on ωB97X-D3(BJ) structures, with a shared spin–orbit shift and, unless the value is vertical, zero-point energy. A member may never have been made. Each ion has the lowest form that any start reached. Other isomers weren't searched for, and may lie lower. Thresholds of attachment aren't checked against measurements."], "members": [{"member": "e⁻ + IrHCl2 → IrCl2⁻ + H (X = H)", "ωB97M-V": -0.43, "PBE0-D3(BJ)": -0.24, "r²SCAN-D4": -0.05, "B2GP-PLYP-D3(BJ)": -0.38, "CCSD(T)": -0.32}, {"member": "e⁻ + IrMeCl2 → IrCl2⁻ + CH3 (X = Me)", "ωB97M-V": -0.8, "PBE0-D3(BJ)": -0.56, "r²SCAN-D4": -0.52, "B2GP-PLYP-D3(BJ)": -0.68, "CCSD(T)": -0.71}, {"member": "e⁻ + IrFCl2 → IrCl2⁻ + F (X = F)", "ωB97M-V": 0.09, "PBE0-D3(BJ)": 0.27, "r²SCAN-D4": 0.58, "B2GP-PLYP-D3(BJ)": 0.12, "CCSD(T)": 0.09}, {"member": "e⁻ + IrCl3 → IrCl2⁻ + Cl (X = Cl)", "ωB97M-V": -0.7, "PBE0-D3(BJ)": -0.37, "r²SCAN-D4": -0.15, "B2GP-PLYP-D3(BJ)": -0.57, "CCSD(T)": -0.67}, {"member": "e⁻ + IrCl2Br → IrCl2⁻ + Br (X = Br)", "ωB97M-V": -1.23, "PBE0-D3(BJ)": -0.81, "r²SCAN-D4": -0.59, "B2GP-PLYP-D3(BJ)": -0.96, "CCSD(T)": -1.1}, {"member": "e⁻ + IrCl2(NH2) → IrCl2⁻ + NH2 (X = NH2, amido)", "ωB97M-V": -0.51, "PBE0-D3(BJ)": -0.24, "r²SCAN-D4": -0.2, "B2GP-PLYP-D3(BJ)": -0.21, "CCSD(T)": -0.34}, {"member": "e⁻ + IrCl2(OH) → IrCl2⁻ + OH (X = OH, hydroxo)", "note": "The triplet of IrCl2(OH) lies too close to its singlet to be sure of its spin.", "ωB97M-V": -0.57, "PBE0-D3(BJ)": -0.36, "r²SCAN-D4": -0.2, "B2GP-PLYP-D3(BJ)": -0.37, "CCSD(T)": -0.46}], "agreement": {"margin": 0.05, "all methods": {"on_each_member's_sign": {"agree": 6, "disagree": 0, "too_close_to_tell": 1}, "on_each_pair's_order": {"agree": 15, "disagree": 1, "too_close_to_tell": 5}}, "PBE0-D3(BJ) against ωB97M-V": {"on_each_member's_sign": {"agree": 7, "disagree": 0}, "on_each_pair's_order": {"agree": 19, "disagree": 0, "too_close_to_tell": 2}, "mean_difference": 0.263, "mean_absolute_difference_as_percent_of_the_mean_size": 42.5, "mean_absolute_difference_in_changes_between_members_as_percent_of_their_mean_size": 21.7}, "r²SCAN-D4 against ωB97M-V": {"on_each_member's_sign": {"agree": 6, "disagree": 0, "too_close_to_tell": 1}, "on_each_pair's_order": {"agree": 18, "disagree": 0, "too_close_to_tell": 3}, "mean_difference": 0.431, "mean_absolute_difference_as_percent_of_the_mean_size": 69.7, "mean_absolute_difference_in_changes_between_members_as_percent_of_their_mean_size": 34.4}, "B2GP-PLYP-D3(BJ) against ωB97M-V": {"on_each_member's_sign": {"agree": 7, "disagree": 0}, "on_each_pair's_order": {"agree": 19, "disagree": 1, "too_close_to_tell": 1}, "mean_difference": 0.157, "mean_absolute_difference_as_percent_of_the_mean_size": 25.4, "mean_absolute_difference_in_changes_between_members_as_percent_of_their_mean_size": 27.2}, "CCSD(T) against ωB97M-V": {"on_each_member's_sign": {"agree": 7, "disagree": 0}, "on_each_pair's_order": {"agree": 19, "disagree": 0, "too_close_to_tell": 2}, "mean_difference": 0.0914, "mean_absolute_difference_as_percent_of_the_mean_size": 14.8, "mean_absolute_difference_in_changes_between_members_as_percent_of_their_mean_size": 14.9}}}]}